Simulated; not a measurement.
{"series": "(CH3)2NNH2* + O* → CH3N(CH2)NH2* + OH* on Mo(110)", "what_changes": "the layer that covers the face", "about": "These values are gathered from the members' own records, and the series may have further members that aren't given here. A pair of members is compared in the methods that have both. The methods disagree on it if two put it in opposite orders, each by more than any stated margin, and it's otherwise too close to tell if one is within that margin. Signs are counted likewise. A percentage is null where the mean size is within the margin. Agreement between methods doesn't show that they're right.", "quantities": [{"quantity": "the top above the reactants, in eV", "methods_and_checks": ["Plane-wave PAW DFT. rev-vdW-DF2 made the structures and vibrations, from starts that learned potentials proposed, and r²SCAN+rVV10, optB88-vdW and RPBE are single points on those structures. optB88-vdW is close kin to rev-vdW-DF2, so their agreement shows little. RPBE has no dispersion, so it binds large fragments too weakly, to the slab and to each other. A star marks what is adsorbed. Energies are electronic, with no zero-point energy unless they say so. PET-MAD ran with D3 dispersion. A covered cell keeps its whole layer, and no barrier to getting through that is counted. Against 15 barriers of small molecules on Ru, Rh, Ir and NiAl, derived from measurements (three are those of functionals that match molecular beams, one of them RPBE), the mean absolute error was 0.41 eV (46% of the mean size) in rev-vdW-DF2, 0.50 (55%) in r²SCAN+rVV10, 0.35 (39%) in optB88-vdW and 0.16 (18%) in RPBE. On average rev-vdW-DF2 put the 7 from the gas 0.56 eV (77%) too low, the 5 splittings on the surface 0.29 eV (31%) too low and the 3 recombinations 0.28 eV (22%) too high. In rev-vdW-DF2, 29 differences between them of over 0.2 eV (0.87 on average) were 58% off, and 86% had the right sign. So rev-vdW-DF2 missed our pass mark (0.2 eV and 25%, with differences under 50% off and 85% right in sign). RPBE met it. Trends between faces are barely tested. No measured case had a halogen, a precursor or a large ligand, or was on Mo or a silicide. That check is of clean faces. Among spectators only two values were checked, water's binding among O on Ru and CO's barrier to burning among O on Rh (with 0.44 of a layer, against the measured 0.5), and the mean absolute error was 0.18 eV (20% of the mean size) in rev-vdW-DF2, 0.33 (37%) in r²SCAN+rVV10, 0.18 (21%) in optB88-vdW and 0.27 (30%) in RPBE. These are too few for a pass."], "members": [{"member": "none", "rev-vdW-DF2": 1.31, "r²SCAN+rVV10": 1.34, "optB88-vdW": 1.4, "RPBE": 1.47}, {"member": "O*, 12 in the cell, or 10.7 a nm²", "note": "Its own record lists doubts. ", "rev-vdW-DF2": 2.06, "r²SCAN+rVV10": 2.02, "optB88-vdW": 2.09, "RPBE": 2.47}], "agreement": {"margin": 0.05, "all methods but RPBE": {"on_each_member's_sign": {"agree": 2, "disagree": 0}, "on_each_pair's_order": {"agree": 1, "disagree": 0}}, "all methods": {"on_each_member's_sign": {"agree": 2, "disagree": 0}, "on_each_pair's_order": {"agree": 1, "disagree": 0}}, "r²SCAN+rVV10 against rev-vdW-DF2": {"on_each_member's_sign": {"agree": 2, "disagree": 0}, "on_each_pair's_order": {"agree": 1, "disagree": 0}, "mean_difference": -0.005, "mean_absolute_difference_as_percent_of_the_mean_size": 2.1, "mean_absolute_difference_in_changes_between_members_as_percent_of_their_mean_size": 9.3}, "optB88-vdW against rev-vdW-DF2": {"on_each_member's_sign": {"agree": 2, "disagree": 0}, "on_each_pair's_order": {"agree": 1, "disagree": 0}, "mean_difference": 0.06, "mean_absolute_difference_as_percent_of_the_mean_size": 3.6, "mean_absolute_difference_in_changes_between_members_as_percent_of_their_mean_size": 8.0}, "RPBE against rev-vdW-DF2": {"on_each_member's_sign": {"agree": 2, "disagree": 0}, "on_each_pair's_order": {"agree": 1, "disagree": 0}, "mean_difference": 0.285, "mean_absolute_difference_as_percent_of_the_mean_size": 16.9, "mean_absolute_difference_in_changes_between_members_as_percent_of_their_mean_size": 33.3}}}]}